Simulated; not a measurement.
{"formula": "AgBiSnS4", "space_group": "Imma", "property": "large polarons", "method": {"name": "r²SCAN+rVV10, by Fröhlich's model and Feynman's solution of it, from the band masses, the Born charges and the vibrations at Γ, with the response to a field in r²SCAN", "program": "dft", "known_error": "In our tests on six simple semiconductors and halides, the electrons' coupling lay within 20% of the value that follows from measurements in five (listed by Devreese, arXiv:cond-mat/0004497) and was half of it in CuCl (whose measured phonon we took from memory), and holes, edges of d or f bands and compounds of Pb, Bi or Po weren't tested."}, "notes": ["Spin–orbit coupling is left out. Where an edge is made of the levels of Bi or Sn, other than s levels, it can change that carrier's mass severalfold, and the other values change with the mass.", "Masses are in electron masses, at the polar phonons' energy from each band edge, and α is the Fröhlich coupling. The model leaves out short-range forces, which can trap a carrier whatever its α.", "Here k is in the reciprocal vectors of the cell that is given.", "The remaining notes are on the crystal's structure and ground state.", "r²SCAN+rVV10 puts Cu's and Ag's filled d levels too high, so such a compound's gap is typically 0.6 to 1.1 eV too narrow, and can close."], "caution": "Some of these results are doubtful; see the notes after them.", "structure": {"cell": {"a": 7.722, "b": 7.891, "c": 11.138}, "sites": [["Ag", "4e", 0, 0.25, 0.6272], ["Bi", "4a", 0, 0, 0], ["Sn", "4c", 0.25, 0.25, 0.25], ["S", "8h", 0, 0.0242, 0.2522], ["S", "8i", 0.2527, 0.25, 0.0222]], "relaxed_in": "r²SCAN+rVV10", "starting_structure": "a calculated one from the Alexandria database"}, "values": {"electron_frohlich_coupling": 0.799, "electron_polaron_binding_meV": 24, "electron_polaron_mass_m_e": 0.35, "hole_frohlich_coupling": 1.94, "hole_polaron_binding_meV": 58, "hole_polaron_mass_m_e": 2.1, "mean_longitudinal_polar_phonon_meV": 29}, "ground_state": {"method": "r²SCAN+rVV10", "program": "dft", "energy_above_hull_meV_per_atom": 26, "magnetic_order": "none"}, "notes_on_the_results": {"notes": ["ε∞ is 8.82 and ε₀ is 21.7, and 1/ε∞ − 1/ε₀, as a mean over directions, is 0.0664. The longitudinal polar modes that screen most lie between 20 and 38 meV.", "Electrons, at Γ: the conductivity mass is 0.30, and α uses ⟨√m⟩² = 0.31. Summed over the polar modes, α is 0.80, and with a mean phonon of 29 meV the length √(ħ/2mω) is 20.4 Å. The polaron is bound by 23.7 meV, and its mass is 0.35.", "Holes, at the zone-boundary point k = (0, 0, 1): the conductivity mass is 1.2, and α uses ⟨√m⟩² = 1.8. Summed over the polar modes, α is 1.94, and with a mean phonon of 29 meV the length √(ħ/2mω) is 8.6 Å. The polaron is bound by 58.2 meV, and its mass is 2.1. With the band's anisotropy, the coupling adds to the polaron's mass, to first order, as α = 2.95 would in a round band. By direction and band, the masses run from about 0.38 to 7.0 or more, so one mass stands for them only roughly. The band is no ellipsoid, and by a rough estimate its warping could change the polaron's mass by a tenth to a fifth.", "Each band within 0.12 eV of an edge is calculated out to 0.4 Å⁻¹ from it, and interpolated smoothly between the calculated directions. The conductivity mass is from the carriers' mean squared speed in those bands, by Boltzmann's weights. Their kT is set to two fifths of the phonons' energy, so that a parabolic band's current would be carried at that energy.", "For the coupling and the range of masses, a band is taken as a parabola in each direction, which understates α and the polaron's mass where it flattens further out. Where it doesn't reach the phonons' energy, the parabola is fitted where it comes nearest to that, and is rough. In the coupling, a split-off band counts by its Boltzmann factor at 300 K, or is left out if it's over 0.04 eV away and flat in some direction. A polaron's mass is the conductivity mass times the factor that Feynman's whole solution gives for the ellipsoid that best fits its band.", "With so narrow a calculated gap, ε∞ and a light band's mass can be far off, and the polarons' values with them."]}, "run_times": {"this_property": ["r²SCAN+rVV10 finite-difference Γ-point phonons with their ground state (14 atoms, 72 k-points): 2.0 min on 16 vCPUs (Intel Xeon).", "r²SCAN DFPT permittivity and Born charges with their ground state (14 atoms, 72 k-points, 6×6×6 k-mesh for the density and further k-points of its own for the field's response): 1.8 min on 16 vCPUs (AMD EPYC).", "r²SCAN+rVV10 single point with band energies, 2 runs (14 atoms, 72 k-points, bands at 56 k-points): 12 to 26 s each on 16 vCPUs (Intel Xeon).", "r²SCAN+rVV10 single point with band energies (14 atoms, 72 k-points, bands at 169 k-points): 51 s on 4 vCPUs (Intel Xeon).", "Together these used 74 vCPU-minutes."]}}